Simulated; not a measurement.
{"formula": "La2Ag2O2TeSe", "space_group": "P4mm", "property": "point defect", "of": {"defect": "Pr on La's site", "site": ["La", "1b", 0.5, 0.5, 0.5995]}, "method": {"name": "HSE06 supercell at one k-point, with the atoms held where r²SCAN left them after a search in PBEsol, and corrected for its size, with the 4f electrons of Pr held in the core, as many as Pr³⁺ has", "program": "VASP 6.6.1, with our DFT code for the band gap and the permittivities, and pydefect 0.10.1 for the correction", "known_error": "This sort of defect wasn't checked systematically, but donors' levels deeper than 0.1 eV were 0.3 eV from measured ones on average, and anion vacancies' 0.5 eV; any level at which the 4f shell of Pr gains or loses an electron is missing, and so is any charge that needs one."}, "notes": ["The 4f electrons of Pr are held in the core, so any band edge, level or trapping that they would bring is left out.", "An electron that might trap itself beside it wasn't sought. Only the nearest neighbours are listed, so longer bonds may be left out.", "The remaining notes are on the crystal's structure and ground state.", "r²SCAN puts Cu's and Ag's filled d levels too high, so such a compound's gap is typically 0.6 to 1.1 eV too narrow, and can close.", "With spin–orbit coupling a gap in r²SCAN is usually too narrow, so it needn't be nearer the real one than the gap without."], "values": {"host_band_gap_eV": 2.05, "stable_charges": [0], "transition_levels": []}, "structure": {"cell": {"a": 4.183, "c": 9.701}, "sites": [["Ag", "2c", 0.5, 0, 0], ["La", "1a", 0, 0, 0.3555], ["La", "1b", 0.5, 0.5, 0.5995], ["O", "2c", 0.5, 0, 0.4788], ["Te", "1a", 0, 0, 0.7943], ["Se", "1b", 0.5, 0.5, 0.1888]], "relaxed_in": "r²SCAN", "starting_structure": "a calculated one from the Open Quantum Materials Database"}, "ground_state": {"method": "r²SCAN", "program": "our DFT code", "energy_above_hull_meV_per_atom": 3, "magnetic_order": "none"}, "notes_on_the_results": {"notes": ["Charges from +2 to −2 were calculated, in a supercell of 64 atoms whose images lie 11.8 Å apart. There, at one mean-value k-point, away from Γ, VASP relaxed 15 defect structures with PBEsol, and then, with r²SCAN, the best at each charge that the defect held. A relaxation stops, often at its first step in the second functional, once it is predicted to gain under 4 meV more in the first or 8 meV in the second, and that gain is counted. One that runs out of steps may have up to 50 meV left. The size correction (after Kumagai and Oba) uses a static permittivity of 17 to 23 by axis. Of two sites it is on the one that is lowest at a charge of 0, by 0.03 eV in PBEsol. Its other charges were started only there, and on another site its levels may differ.", "VASP then ran HSE06 on one of the defect's structures and on the perfect cell, with the atoms held. Those are the states that were stable in r²SCAN or might become so, and the hybrid hasn't tested any other charge. The valence-band top is the perfect cell's highest level, moved by r²SCAN's step from its k-point to the true top, and the gap of 2.0 eV is HSE06's by our DFT code. These values leave out spin–orbit coupling, which narrows the ground state's gap by 0.19 eV.", "The defect is neutral at every Fermi level, with no level found in the gap. No positive state was found to be stable in the gap. No negative state was found to be stable in the gap.", "Counting from the valence-band top, the study from r²SCAN's energies, in the same gap, has no level in the gap.", "At a charge of 0, it has 4 O at 2.39 Å, where La had 4 O at 2.40 Å."]}, "run_times": {"this_property": ["Our DFT code, r²SCAN single point (8 atoms, 64 k-points): 11 s on 4 vCPUs (AMD EPYC).", "Our DFT code, HSE06 single point with band energies (8 atoms, 64 k-points, bands at 1 k-point): 46 s on 16 vCPUs (AMD EPYC).", "Our DFT code, r²SCAN single point with band energies (8 atoms, 147 k-points, bands at 4 k-points): 12 s on 4 vCPUs (AMD EPYC).", "Our DFT code, r²SCAN DFPT Γ-point phonons, permittivity and Born charges with their ground state (8 atoms, 100 k-points, further k-points of its own for the field's response): 39 s on 16 vCPUs (AMD EPYC).", "pydefect, finite-size charge corrections, 13 runs: 2 s each on 4 vCPUs (AMD EPYC), summing to 26 s.", "Its runs, timed or not, include those on the perfect crystal, and the semilocal search for the defect's structures."]}}